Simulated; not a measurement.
{"formula": "Cr2Pd9Cu", "space_group": "P4/mmm", "property": "relaxed structure and formation energy", "method": {"name": "r²SCAN", "program": "dft", "known_error": "On magnetic metals in our tests, it missed measured formation enthalpies by 0.08 eV per atom and volumes by 2% on average. Its competing phases and elements may have used any of our builds. Put on one zero, their energies agreed within 0.13 meV per atom in nine of ten, but about one magnetic run in fifty ended in another state."}, "notes": ["A learned potential took the relaxation's first steps, and DFT finished it. No distortion of lower symmetry was looked for, except any that an order of spins or orbitals brings, so the crystal may be unstable against one.", "The hull is built from a list of measured and predicted phases of these elements, in the same method. Most of those were relaxed by a learned potential and then loosely by DFT, which in a few left the potential's cell as it was.", "In our tests the cohesive energies of 22 transition metals missed by 0.4 eV per atom on average, and a compound carries its elements' errors in proportion.", "The states at the Fermi level are averaged over about 0.1 eV.", "A label such as Pd1 counts that element's sites, in the structure's order.", "The formation energy is relative to antiferromagnetic bcc Cr, fcc Pd (ferromagnetic in r²SCAN, unlike the real metal; the moments lower that metal by about 10 meV per Pd atom) and fcc Cu.", "Our list of phases has no other structure of this formula, so none was compared.", "r²SCAN puts the magnetic metals Cr, Fe and Co too low in energy beside many of their compounds, so one that has been made can seem unstable, most of all where that element is among its competing phases. In our tests, the formation energies of CoSb, Co₂P, Zr₂Co, HfCo₂, FeGe, FeSi and Cr₃Si lay about 0.1 to 0.2 eV per atom above measured ones, but those of Pt's alloys with Cr or Fe (CrPt₃, FePt, FePt₃ and Fe₃Pt) lay about as far below.", "r²SCAN can give a metal moments that are too large, or that the real one lacks, and can choose the wrong order."], "structure": {"cell": {"a": 3.879, "c": 11.602}, "sites": [["Cr", "2g", 0, 0, 0.3308], ["Pd", "1c", 0.5, 0.5, 0], ["Pd", "2e", 0, 0.5, 0.5], ["Pd", "2h", 0.5, 0.5, 0.3321], ["Pd", "4i", 0, 0.5, 0.1643], ["Cu", "1a", 0, 0, 0]], "relaxed_in": "r²SCAN", "before_relaxation": {"source": "a calculated one from the Alexandria database", "space_group": "P4/mmm", "cell": {"a": 3.904, "c": 11.737}, "sites": [["Cr", "2g", 0, 0, 0.3321], ["Pd", "1c", 0.5, 0.5, 0], ["Pd", "2e", 0, 0.5, 0.5], ["Pd", "2h", 0.5, 0.5, 0.333], ["Pd", "4i", 0, 0.5, 0.1664], ["Cu", "1a", 0, 0, 0]]}}, "values": {"formation_energy_eV_per_atom": -0.124, "energy_above_hull_meV_per_atom": 6, "cohesive_energy_eV_per_atom": 4.1, "band_gap_eV": 0.0, "states_at_fermi_level_per_eV_per_atom": 1.36, "unenhanced_sommerfeld_coefficient_mJ_per_K2_per_mol_of_atoms": 3.22, "density_g_per_cm3": 10.7, "volume_Å3_per_atom": 14.55, "magnetic_order": "antiferromagnetic", "kind_of_order_is_decided_in_this_method": true, "net_moment_μB_per_formula_unit": 0.0, "dimensions_of_bonding": 3, "is_polar": false, "nearest_neighbours_Å": {"Pd–Cu": 2.72, "Pd–Pd": 2.72, "Cr–Pd": 2.74}, "neighbours": {"Cr": "12 Pd (8 at 2.74 and 4 at 2.76 Å) [cuboctahedron]", "Pd1": "8 Pd at 2.72 Å and 4 Cu at 2.74 Å [cuboctahedron]", "Pd2": "8 Pd (4 at 2.74 and 4 at 2.75 Å) and 4 Cr at 2.76 Å [cuboctahedron]", "Pd3": "4 Cr at 2.74 Å and 8 Pd at 2.75 Å [cuboctahedron]", "Pd4": "8 Pd (2 at 2.72, 4 at 2.74 and 2 at 2.75 Å), 2 Cu at 2.72 Å and 2 Cr at 2.74 Å [cuboctahedron]", "Cu": "12 Pd (8 at 2.72 and 4 at 2.74 Å) [cuboctahedron]"}, "shortest_distances_of_other_pairs_Å": {"Cr–Cu": 3.84, "Cr–Cr": 3.88, "Cu–Cu": 3.88}, "lowest_mixture_of_other_formulas": [{"formula": "CrPd3", "space_group": "Pm-3m", "share_of_atoms": 0.533, "formation_energy_eV_per_atom": -0.161, "structure_is_from": "the Materials Project"}, {"formula": "CrPd8", "space_group": "I4/mmm", "share_of_atoms": 0.3, "formation_energy_eV_per_atom": -0.078, "structure_is_from": "OQMD"}, {"formula": "PdCu", "space_group": "Pm-3m", "share_of_atoms": 0.167, "formation_energy_eV_per_atom": -0.124, "structure_is_from": "the Materials Project"}], "energy_above_that_mixture_meV_per_atom": 6}, "run_times": {"relaxation_and_ground_state": ["The learned potential PET-OMat, first guess at the structure, which DFT may not use (12 atoms): 8 s on 4 vCPUs (AMD EPYC).", "r²SCAN single point, 3 runs (12 atoms, spin-polarised): from 29 s (50 k-points) to 66 s (256 k-points, light settings) on 4 vCPUs (Intel Xeon), summing to 2.1 min.", "r²SCAN single point, 12 runs (spin-polarised): from 15 s to 48 s (both of those: 24 atoms, 128 k-points, light settings) on 16 vCPUs, summing to 4.8 min.", "r²SCAN relaxation, 2 runs (spin-polarised): 31 s (12 atoms, 256 k-points, 5 steps) and 42 s (24 atoms, 128 k-points, 4 steps) on 16 vCPUs (Intel Xeon).", "r²SCAN single point with band energies (24 atoms, 294 k-points, bands at 72 k-points, spin-polarised): 54 s on 16 vCPUs (AMD EPYC).", "Together these used 2.0 vCPU-hours."]}}